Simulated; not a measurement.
{"formula": "Y2PdPt", "space_group": "P2_1/m", "property": "orbital make-up of the electronic states", "method": {"name": "r²SCAN, with Löwdin's projections of the states", "program": "our DFT code", "known_error": "In our tests on 61 crystals, our DFT code and VASP agreed within 0.05 eV on a centre and 1 point on a share nine times in ten, but another choice of orbitals often changes a share by 10 to 60% of itself, and typically moves a centre by 0.1 eV, or by 0.3 for an early metal's d and 0.7 for a metal's p."}, "notes": ["Our DFT code projects the states on free atoms' orbitals, made orthogonal by Löwdin's method, and our own script averages over energy, so counts and shares are approximate.", "A shell's centre is the mean energy of the middle 80% of its filled states, over all its element's atoms, and its marks are the means around their 10% and 90% points. Its count includes its share of the bonds, so a formally empty shell has one too.", "Energies are from the Fermi level, and states are counted down to −12 eV, or −17 for Y 4d. A shell may have gaps between its marks, so its centre is a mean and needn't be a level. Weight in a distant band can pull a mark far out, and the centre too.", "Densities of states are of both spins, and are converged to about 5%, except beside narrow peaks and in dips. Those at the Fermi level are averaged over about 0.1 eV, so beside a steep edge they take in its tail.", "The rest of the states lies in shells that aren't named, such as most elements' outer s, or in no orbital, as between the atoms. Most metals' empty p shells aren't projected on, so their neighbours' counts and shares take in part of that weight.", "The d shell of Y is wide enough to take in part of the neighbours' states, so its weight in the filled states and at the Fermi level can be too high.", "These states are calculated without spin–orbit coupling, which would split Pt 5d."], "structure": {"cell": {"a": 5.577, "b": 4.504, "c": 7.511, "beta": 109.75}, "sites": [["Y", "2e", 0.2223, 0.25, 0.4338], ["Y", "2e", 0.2287, 0.25, 0.9284], ["Pd", "2e", 0.6771, 0.25, 0.7942], ["Pt", "2e", 0.6676, 0.25, 0.2924]], "relaxed_in": "r²SCAN", "starting_structure": "a calculated one from the Open Quantum Materials Database"}, "values": {"filled_shells": {"Y 4d": {"electrons_per_atom": 1.9, "centre_eV": -2.5, "lower_mark_eV": -4.6, "upper_mark_eV": -0.2}, "Pd 4d": {"electrons_per_atom": 9.3, "centre_eV": -3.33, "lower_mark_eV": -4.4, "upper_mark_eV": -2.3}, "Pt 5d": {"electrons_per_atom": 9.0, "centre_eV": -3.52, "lower_mark_eV": -4.4, "upper_mark_eV": -2.4}}, "states_at_the_fermi_level_per_eV_per_atom": 0.65, "mean_states_per_eV_per_atom_in_ranges_from_the_fermi_level": {"−1.5 to 0 eV": 0.36, "−0.3 to 0 eV": 0.67, "0 to 0.3 eV": 0.63, "0 to 1.5 eV": 0.7}, "shares_at_the_fermi_level_percent": {"Y 4d": 63, "Pt 5d": 5, "Pd 4d": 4, "the rest": 28}, "states_at_the_fermi_level_per_eV_per_atom_of_its_element": {"Y 4d": 0.82, "Pd 4d": 0.1, "Pt 5d": 0.13}}, "ground_state": {"method": "r²SCAN", "program": "our DFT code", "energy_above_hull_meV_per_atom": 0, "magnetic_order": "none"}, "notes_on_the_results": {"notes": ["Within 1.5 eV of the Fermi level the density of states, per eV and atom and averaged over about 0.1 eV, is highest (0.95) at +1.15 eV. Within 1.5 eV of the Fermi level it is lowest (0.082) at −1.25 eV."]}, "run_times": {"this_property": ["Our DFT code, r²SCAN single point with density of states (8 atoms, 280 k-points, 1,950-point k-mesh for the density of states): 36 s on 16 vCPUs (AMD EPYC)."]}}